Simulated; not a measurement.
{"formula": "CuAl0.25Ga0.75S2", "space_group": "I-42d", "property": "random alloy", "of": {"alloy": "CuAl1-xGaxS2", "x": 0.75}, "method": {"name": "r²SCAN on a special quasirandom cell of 128 atoms, at 0 K and without the entropy of mixing; the gap is HSE06's without spin–orbit coupling, self-consistent on one k-point, plus what a dense mesh adds in the end members, and with degenerate band edges averaged", "program": "The DFT code, and icet 4.0 for the arrangement", "known_error": "In our tests on 14 alloys of tetrahedral semiconductors, the gap (with spin–orbit coupling, where that was calculated) was on average 0.2 eV narrower than the measured one (mostly at low temperature); outside the nitrides the bowing was on average 0.1 eV off, and usually too small; and six alloys' interaction parameters lay on average 0.03 eV from those fitted to phase diagrams, usually above."}, "notes": ["The distances are means over each shared site's 4 nearest atoms.", "The formation energy is relative to fcc Cu, fcc Al, α-Ga and orthorhombic S₈."], "values": {"band_gap_eV": 2.34, "band_gap_with_spin_orbit_eV": 2.33, "gap_type": "direct", "valence_top_at": "Γ", "conduction_bottom_at": "Γ", "bowing_at_this_x_eV": 0.31, "end_members_gaps_in_this_structure_eV": {"CuAlS2": 3.16, "CuGaS2": 2.15}, "mixing_energy_meV_per_atom": 0.5, "interaction_parameter_eV_per_shared_site": 0.011, "formation_energy_eV_per_atom": -0.776, "density_g_per_cm3": 4.18, "volume_Å3_per_atom": 18.53, "volume_above_vegards_law_percent": 0.0, "mean_nearest_neighbour_distances_Å": {"Al–S": 2.27, "Ga–S": 2.29}}, "structure": {"cell": {"a": 5.313, "c": 10.502}, "sites": [["Cu", "4a", 0, 0, 0], [{"Al": 0.25, "Ga": 0.75}, "4b", 0, 0, 0.5], ["S", "8d", 0.2517, 0.25, 0.125]], "relaxed_in": "r²SCAN", "starting_structure": "one between the relaxed CuAlS2 and CuGaS2, both begun in the structure of CuAlS2, which is a measured one from the Crystallography Open Database"}, "ground_state": {"method": "r²SCAN", "program": "dft", "energy_above_hull_meV_per_atom": 1}, "notes_on_the_results": {"notes": ["The structure is the supercell's average, in CuAlS2's symmetry, and the atoms lie up to 0.03 Å from its sites. A learned potential took the relaxation's first steps, and DFT finished it."]}, "run_times": {"this_property": ["r²SCAN single point, 6 runs (8 atoms): from 7 s to 13 s (both of those: 128 k-points) on 4 vCPUs (AMD EPYC), summing to 59 s.", "r²SCAN relaxation, 2 runs (8 atoms, 75 k-points, 4 steps): 9 to 10 s each on 4 vCPUs (AMD EPYC).", "r²SCAN relaxation (128 atoms, 2×2×2 k-mesh, 3 steps): 1.9 min on 16 vCPUs (AMD EPYC).", "r²SCAN single point with band energies, 6 runs (8 atoms): from 6 s (75 k-points, bands at 11 k-points) to 14 s (75 k-points, bands at 61 k-points) on 4 vCPUs (AMD EPYC), summing to 53 s.", "r²SCAN single point with band energies (128 atoms, 1 k-point, bands at 1 k-point): 36 s on 16 vCPUs (AMD EPYC).", "The learned potential PET-MAD, first guess at the structure, which DFT may not use (8 atoms): 11 s on 4 vCPUs (Intel Xeon).", "The learned potential PET-MAD, relaxations of the shaken end members, with the choice of their supercell (128 atoms): 52 s on 4 vCPUs (Intel Xeon).", "HSE06 single point with band energies, 4 runs (8 atoms, bands at 2 k-points): from 13 s (75 k-points) to 32 s (5×5×5 k-mesh) on 16 vCPUs (AMD EPYC), summing to 90 s.", "icet and the learned potential PET-MAD, search for a special quasirandom structure, and its relaxation to start DFT from (128 atoms): 40 s on 4 vCPUs (Intel Xeon).", "r²SCAN+SOC single point with band energies, 2 runs (8 atoms, 16 k-points, bands at 2 k-points): 15 to 19 s each on 4 vCPUs (AMD EPYC).", "HSE06 single point with unfolded bands (128 atoms, 1 k-point, bands at 1 k-point): 21 min on 32 vCPUs (AMD EPYC).", "Together these used 13 vCPU-hours.", "Its runs, timed or not, include those on its pure end members."]}}